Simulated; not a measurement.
{"formula": "Cs2MgZnCl6", "space_group": "R-3m", "property": "relaxed structure and formation energy", "method": {"name": "r²SCAN+rVV10", "program": "dft"}, "notes": ["A learned potential took the relaxation's first steps, and DFT finished it. No distortion of lower symmetry was looked for, except any that an order of spins or orbitals brings, so the crystal may be unstable against one.", "The hull is built from a list of measured and predicted phases of these elements, in the same method. Most of those were relaxed by a learned potential and then loosely by DFT, which in a few left the potential's cell as it was.", "A label such as Cs1 counts that element's sites, in the structure's order.", "The formation energy is relative to bcc Cs, hcp Mg, hcp Zn and Cl₂ molecules.", "Our list of phases has no other structure of this formula, so none was compared.", "The gap of a halide in r²SCAN+rVV10 is typically 25 to 35% too narrow, by our tests."], "structure": {"cell": {"a": 7.144, "c": 35.299}, "sites": [["Cs", "6c", 0, 0, 0.1264], ["Cs", "6c", 0, 0, 0.2902], ["Mg", "3a", 0, 0, 0], ["Mg", "3b", 0, 0, 0.5], ["Zn", "6c", 0, 0, 0.4123], ["Cl", "18h", 0.157, 0.843, 0.4563], ["Cl", "18h", 0.1662, 0.8338, 0.6258]], "relaxed_in": "r²SCAN+rVV10", "before_relaxation": {"source": "a calculated one from the Alexandria database", "space_group": "R-3m", "cell": {"a": 7.325, "c": 36.038}, "sites": [["Cs", "6c", 0, 0, 0.1258], ["Cs", "6c", 0, 0, 0.2902], ["Mg", "3a", 0, 0, 0], ["Mg", "3b", 0, 0, 0.5], ["Zn", "6c", 0, 0, 0.4125], ["Cl", "18h", 0.1538, 0.8462, 0.4562], ["Cl", "18h", 0.1666, 0.8334, 0.6261]]}}, "values": {"formation_energy_eV_per_atom": -2.095, "energy_above_hull_meV_per_atom": 15, "cohesive_energy_eV_per_atom": 3.39, "band_gap_eV": 4.18, "gap_is_direct": true, "least_direct_gap_eV": 4.18, "density_g_per_cm3": 3.63, "volume_Å3_per_atom": 26.0, "magnetic_order": "none", "dimensions_of_bonding": 3, "is_polar": false, "nearest_neighbours_Å": {"Zn–Cl": 2.46, "Mg–Cl": 2.48, "Cs–Cl": 3.56}, "neighbours": {"Cs1": "12 Cl (6 at 3.58, 3 at 3.66 and 3 at 3.68 Å) [CsCl₁₂ anticuboctahedron]", "Cs2": "12 Cl (3 at 3.56, 6 at 3.57 and 3 at 3.61 Å) [CsCl₁₂ cuboctahedron]", "Mg1": "6 Cl at 2.52 Å [MgCl₆ octahedron]", "Mg2": "6 Cl at 2.48 Å [MgCl₆ octahedron, angles 85 to 95°]", "Zn": "6 Cl (3 at 2.46 and 3 at 2.49 Å) [ZnCl₆ octahedron, angles 85 to 93°]", "Cl1 and Cl2": "1 Mg at 2.48 to 2.52 Å, 1 Zn at 2.46 to 2.49 Å and 4 Cs at 3.56 to 3.68 Å"}, "shortest_distances_of_other_pairs_Å": {"Mg–Zn": 3.09}, "lowest_mixture_of_other_formulas": [{"formula": "CsMgCl3", "space_group": "P6_3/mmc", "share_of_atoms": 0.5, "formation_energy_eV_per_atom": -2.352, "structure_is_from": "the Materials Project"}, {"formula": "CsZnCl3", "space_group": "Pnma", "share_of_atoms": 0.5, "formation_energy_eV_per_atom": -1.867, "structure_is_from": "our own calculations"}], "energy_above_that_mixture_meV_per_atom": 15}, "notes_on_the_results": {"notes": ["Through its 6 Cl, Mg1 shares corners with 6 Zn. Through its 6 Cl, Mg2 shares faces with 2 Zn. Through its 6 Cl, Zn shares a face with 1 Mg, and corners with 3 Mg. That count leaves out Cs.", "No moments survive from a start with parallel spins.", "The band gap is direct, at Γ."], "on_the_method": {"known_error": "On compounds with a large volume per atom in our tests, it missed measured formation enthalpies by 0.06 eV per atom and volumes by 1.7% on average. Its competing phases and elements may have used any of our builds. Put on one zero, their energies agreed within 0.13 meV per atom in nine of ten, but about one magnetic run in fifty ended in another state."}}, "run_times": {"relaxation_and_ground_state": ["The learned potential PET-MAD, first guess at the structure, which DFT may not use (20 atoms): 13 s on 4 vCPUs (Intel Xeon).", "r²SCAN+rVV10 single point (20 atoms, 25 k-points, spin-polarised): 31 s on 4 vCPUs (Intel Xeon).", "r²SCAN+rVV10 single point (20 atoms, 108 k-points): 8 s on 16 vCPUs (Intel Xeon).", "r²SCAN+rVV10 relaxation (20 atoms, 25 k-points, 6 steps): 10 s on 16 vCPUs (Intel Xeon).", "r²SCAN+rVV10 single point with band energies (20 atoms, 25 k-points, bands at 26 k-points): 9 s on 16 vCPUs (Intel Xeon).", "r²SCAN+rVV10 single point with band energies (20 atoms, 25 k-points, bands at 3 k-points): 13 s on 4 vCPUs (Intel Xeon).", "Together these used 11 vCPU-minutes."]}}